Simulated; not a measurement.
{"material": "amorphous Zr₇₀La₃₀ oxynitride with 20% N", "nominal_atomic_percent": {"La": 11.19, "N": 12.54, "O": 50.17, "Zr": 26.1}, "how_its_cells_were_made": "The learned potential PET-MAD-S 1.6 cooled 6 melts of about 101 atoms (starting temperature 4100 to 4400 K) at 89 to 280 K/ps, with its pressure corrected to DFT's, to 45% of their starting temperature, and then to 300 K in a few ps. VASP, in r²SCAN+rVV10 without spin, then relaxed each glass's atoms and volume at 0 K. Springs kept the hot anions from pairing. So fast a quench leaves more disorder than a real glass has, and the composition may really crystallise or unmix.", "cell": "Number 5 of 6. One cell's values scatter about the glass's.", "atoms_in_the_cell": {"La": 11, "N": 13, "O": 51, "Zr": 27}, "structure": {"method": "A learned potential's quench, last relaxed in r²SCAN+rVV10 by our DFT code.", "cubic_cell_side_angstrom": 11.241, "positions_angstrom": {"La": [[10.53, 4.36, 0.28], [5.76, 5.55, 5.03], [5.87, 8.26, 8.32], [9.41, 7.9, 9.78], [3.43, 10.94, 2.01], [5.73, 2.59, 0.18], [8.69, 7.11, 6.12], [6.2, 6.29, 0.03], [0.22, 0.17, 0.11], [7.75, 0.09, 9.26], [0.2, 5.24, 7.79]], "N": [[5.94, 1.73, 5.87], [0.91, 2.12, 7.4], [4.24, 3.84, 3.91], [7.03, 8.58, 10.44], [4.31, 5.37, 1.22], [9.72, 2.54, 1.9], [3.58, 1.4, 7.82], [4.09, 6.45, 9.46], [2.0, 7.55, 7.45], [5.65, 10.58, 7.94], [1.42, 3.5, 3.75], [0.44, 8.97, 10.64], [10.29, 11.22, 2.41]], "O": [[10.4, 7.47, 7.83], [4.34, 4.24, 6.71], [7.29, 8.14, 2.14], [2.37, 0.56, 10.29], [5.87, 1.65, 9.33], [3.25, 1.31, 5.08], [8.25, 9.44, 7.59], [8.03, 5.24, 1.35], [3.7, 9.27, 9.52], [7.04, 3.83, 7.09], [10.08, 6.93, 0.6], [9.65, 5.39, 9.57], [7.92, 11.22, 0.43], [10.88, 6.44, 5.55], [1.54, 4.49, 0.96], [6.6, 10.73, 2.68], [7.02, 2.43, 2.25], [10.36, 5.24, 2.69], [8.45, 0.96, 4.47], [9.88, 9.33, 5.26], [1.4, 9.66, 2.08], [3.45, 3.16, 10.83], [7.59, 6.45, 8.11], [3.16, 10.08, 6.63], [9.83, 3.28, 4.56], [10.08, 0.19, 9.48], [6.77, 7.75, 5.09], [6.47, 4.4, 10.05], [4.34, 1.84, 2.13], [1.58, 1.56, 1.92], [1.41, 8.73, 4.85], [4.57, 7.1, 6.55], [0.56, 0.42, 4.68], [7.09, 3.61, 4.43], [4.23, 9.91, 4.32], [0.28, 2.56, 10.07], [4.75, 8.77, 1.72], [8.66, 2.62, 9.6], [9.6, 3.68, 7.33], [1.9, 5.1, 5.92], [1.11, 6.19, 9.93], [10.46, 8.17, 2.81], [6.62, 10.26, 5.29], [8.79, 1.04, 7.14], [2.5, 7.41, 0.41], [0.51, 10.36, 7.31], [8.23, 5.89, 4.0], [1.72, 6.65, 2.91], [5.06, 11.15, 0.08], [2.38, 4.34, 8.73], [4.4, 7.32, 3.98]], "Zr": [[2.84, 3.36, 5.32], [2.85, 5.21, 10.7], [1.72, 0.49, 6.46], [6.0, 8.96, 3.72], [4.23, 11.19, 9.37], [3.57, 7.01, 2.12], [8.35, 2.66, 5.85], [4.91, 11.14, 6.14], [2.08, 8.1, 9.63], [5.35, 2.64, 7.58], [8.91, 6.91, 2.37], [8.06, 4.43, 8.78], [0.36, 8.54, 6.64], [3.36, 5.88, 7.65], [5.56, 2.29, 3.82], [2.19, 2.32, 9.18], [0.59, 7.91, 1.13], [3.25, 8.4, 5.52], [11.19, 1.94, 3.3], [0.59, 5.47, 4.08], [8.55, 3.95, 2.94], [2.76, 3.31, 2.11], [8.39, 0.74, 2.3], [6.47, 9.75, 0.75], [8.46, 10.61, 5.96], [10.32, 1.92, 8.5], [11.21, 9.92, 3.62]]}}, "density": {"method": "The volume that VASP's r²SCAN+rVV10 gave after the learned potential's quench.", "known_error": "It was 4% from the measured density (root mean square) in 45 oxide glasses and dense films.", "g_per_cm3": 5.83}, "thermal_conductivity": {"method": "Calculated by the harmonic theory of Allen and Feldman, in r²SCAN+rVV10 without spin, by our plane-wave PAW DFT code. That relaxed the cell's atoms again at its volume, to 0.003 eV/Å, and found its force constants by perturbation theory, at 500 eV and Γ. They were interpolated to 4×4×4 wavevectors, with the long-ranged forces of the Born charges. A mode's diffusivity sums its couplings to the others by the heat flux, and we gave that sum's delta function a Gaussian's standard deviation of 1 meV, which is four spacings of the lower half of the modes. The modes have Bose–Einstein statistics, and the structure is frozen at every temperature. Anharmonicity, the long free paths of sound waves, any electrons' heat and a film's interfaces are left out.", "known_error": "It usually reads low, and it failed its check on films. For about 55 bulk oxide glasses at room temperature, it gave a median 0.8 of the measured value, and 0.65 to 1.1 for eight in ten. About a quarter of those were measured as diffusivities, which we multiplied by our own heat capacities. For 19 oxide and nitride films the median was 0.8 too, but that range was 0.5 to 1.6, and it predicted the changes between one laboratory's films no better than assuming none. In–Zn and In–Ga–Zn oxides read 0.45 to 0.75, and no oxide of Hf or Zr could be checked. Other temperatures are nearly unchecked, and the cold values can be much lower still, as Si₃N₄'s was at 100 K.", "at_300_k_w_per_m_k": 0.909, "along_x_y_and_z_at_300_k_w_per_m_k": [0.938, 0.898, 0.891], "by_temperature_w_per_m_k": {"100 K": 0.469, "150 K": 0.645, "200 K": 0.767, "250 K": 0.851, "300 K": 0.909, "400 K": 0.978, "500 K": 1.02, "600 K": 1.04}}, "dielectric_response": {"method": "Perturbation theory in r²SCAN+rVV10 by our DFT code, on a shifted 2×2×2 mesh, with the ions' part from the harmonic modes at Γ. One soft mode can dominate that part in a cell.", "known_error": "These weren't themselves checked against measurements. In 356 oxide cells both constants were a median 2% above those of a method in VASP, whose static constant erred by about 25% against measured oxides. That one was 1.6 to 1.8 times too high for five of nine films with much La or Zr, and only 0.4 to 0.6 of the four highest measured constants, those of Nb₂O₅, SrTa₂O₆, LaLuO₃ and a bismuth borate.", "electronic_dielectric_constant": 5.23, "static_dielectric_constant": 33.1, "mean_born_charges_e": {"La": 4.38, "N": -3.25, "O": -2.72, "Zr": 4.91}}, "notes_on_the_results": {"remarks": ["1 of the 6 melts showed Bragg peaks at first, and ended amorphous only when cooled again, faster."]}, "run_times": ["r²SCAN+rVV10 relaxation, perturbation theory with a field and Allen–Feldman sums in our DFT code (102 atoms): 561 s on 16 vCPUs (AMD EPYC)."]}